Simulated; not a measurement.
{"formula": "La2FeGaO6", "space_group": "P2_1/c", "property": "altermagnetism and spin splitting", "method": {"name": "r²SCAN+U (U = 2.5 eV on Fe)", "program": "dft", "known_error": "Its classing of a given order agreed with a second analysis for all 137 antiferromagnets in our tests, so it is as sure as the calculated order and structure."}, "notes": ["The remaining notes are on the crystal's structure and ground state.", "In our tests on oxides, the gap in r²SCAN with a U missed measured ones by 0.5 eV on average, and was about as often too wide as too narrow.", "r²SCAN+U can choose the wrong magnetic order, or give one to a crystal that really has none."], "structure": {"cell": {"a": 5.545, "b": 5.55, "c": 9.595, "beta": 125.24}, "sites": [["La", "4e", 0.2567, 0.0281, 0.7502], ["Fe", "2a", 0, 0, 0], ["Ga", "2d", 0.5, 0, 0.5], ["O", "4e", 0.178, 0.0131, 0.2522], ["O", "4e", 0.262, 0.7172, 0.0397], ["O", "4e", 0.3224, 0.2211, 0.0398]], "relaxed_in": "r²SCAN+U (U = 2.5 eV on Fe)", "starting_structure": "a calculated one from the Materials Project"}, "values": {"is_altermagnet": false, "largest_spin_moment_within_a_sphere_μB": 3.99, "best_other_order_less_best_altermagnet_meV_per_magnetic_atom": -0.8}, "ground_state": {"method": "r²SCAN+U", "program": "dft", "energy_above_hull_meV_per_atom": 11, "magnetic_order": "antiferromagnetic"}, "notes_on_the_results": {"notes": ["In the calculated order, spins are opposed in 2/3 of the Fe–Fe pairs at 5.55 Å and in none at 7.84 Å. The real crystal's pattern can be another.", "It isn't an altermagnet, since a translation takes one spin's atoms to the other's, which makes the two spins' bands the same at every k-point. Of the orders that were searched, the best altermagnet lies 0.8 meV per Fe higher. That compares the best order of each sort on the structure and k-points of the search's rougher runs, and so leaves out what each gains by relaxing. The two oppose about the same shares of the near pairs of spins, so a list of orders by those shares may show them as one."]}}